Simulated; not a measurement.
{"formula": "Ba5P4", "space_group": "Cmce", "property": "refractive index and optical absorption", "method": {"name": "r²SCAN+rVV10 by independent particles, moved to HSE06's gap, without excitons, local fields, phonons or spin–orbit coupling", "program": "dft", "known_error": "In our tests on 54 crystals with direct gaps over 1.2 eV, it missed the refractive index measured below the gap by 3% on average, while Abbe numbers were about a quarter too high, and absorption near the edge was often only half the measured."}, "notes": ["Local fields, which are strong in a molecule or a molecular ion, would lower the index most along its bonds, and can halve the birefringence.", "The onsets share the error of HSE06's gap. In our tests on 150 semiconductors to which it gave 1 to 4 eV, HSE06 missed the measured gap by 0.3 eV on average, and was up to about 1 eV too narrow in ionic ones.", "Coordinates of k are in the reciprocal axes of the conventional cell.", "The remaining notes are on the crystal's structure and ground state.", "The gap in r²SCAN+rVV10 is typically 20 to 30% too narrow, by our tests."], "caution": "Some of these results are doubtful; see the notes after them.", "values": {"refractive_index_at_long_wavelengths": 2.85, "electronic_permittivity": 8.12, "refractive_index_at_589_nm": 3.77, "refractive_index_at_589_nm_by_polarisation": {"along a": 3.79, "along b": 3.64, "along c": 3.89}, "birefringence_at_long_wavelengths": 0.031, "birefringence_at_589_nm": 0.257, "abbe_number": null, "onset_of_direct_absorption_at_1_per_μm_eV": 1.79, "onset_above_band_gap_eV": 0.25, "onset_of_direct_absorption_at_10_per_μm_eV": 2.12, "direct_absorption_at_589_nm_per_μm": 8.6, "efficiency_of_an_ideal_solar_cell_0.5_μm_thick_by_direct_absorption_percent": 22.4}, "structure": {"cell": {"a": 16.523, "b": 8.345, "c": 8.428}, "sites": [["Ba", "4a", 0, 0, 0], ["Ba", "16g", 0.1472, 0.1687, 0.3358], ["P", "8d", 0.1976, 0, 0], ["P", "8f", 0, 0.0976, 0.5962]], "relaxed_in": "r²SCAN+rVV10", "starting_structure": "a calculated one from the Materials Project"}, "ground_state": {"method": "r²SCAN+rVV10", "program": "dft", "energy_above_hull_meV_per_atom": 0, "magnetic_order": "none"}, "notes_on_the_results": {"notes": ["Every transition is moved up by 0.44 eV, which makes the least direct gap 1.75 eV, as in HSE06. The band gap in HSE06 is 1.53 eV, and without phonons nothing is absorbed between the two.", "The transition across r²SCAN+rVV10's least direct gap, at the zone-boundary point k = (0.5, 0.5, 0.5), is weak: its Kane energy 2|p|²/m is 0.07 eV, as a mean over polarisations (0.02 along a, 0.11 along b and 0.09 along c). Several states lie at each end, and the Kane energy is summed over those at one end. The first transition at that point whose mean Kane energy is 1 eV or more lies 1.18 eV higher.", "Some polarisation reaches 1 per μm at 1.77 eV, and at 1.88 eV all of them do, a spread of 0.11 eV. By axis, it is first reached at 1.88 eV along a, 1.77 eV along b and 1.80 eV along c.", "Up to 9 eV, the mean ε₂, smoothed, has peaks of 8.4 at 2.6 eV, 9.5 at 4.2 eV and 9.4 at 4.8 eV.", "Light of 589 nm lies above the direct gap, so the index there is the real part of a complex one, which we haven't tested and which can change fast with the wavelength. The mean index rises by 0.1426 from 656 to 486 nm, for an Abbe number of 19.4, which doesn't count, since the crystal absorbs at or near those wavelengths.", "Sunlight (AM1.5G) offers 27.8 mA/cm² above the band gap of 1.53 eV, of which a film 500 nm thick on a mirror, with no reflection at its front, absorbs 19.8. With only the radiative loss of a perfect absorber with that gap, a film's efficiency would be 22.4%."]}, "run_times": {"this_property": ["HSE06 single point with band energies (18 atoms, 36 k-points, bands at 5 k-points): 4.1 min on 32 vCPUs (AMD EPYC).", "r²SCAN+rVV10 single point with independent-particle optics, 2 runs (18 atoms, 36 k-points): 28 s (1 k-point for the optics, 80 empty bands) and 10 min (151 empty bands) on 4 vCPUs (AMD EPYC).", "Together these used 2.9 vCPU-hours."]}}